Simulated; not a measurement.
{"property": "core-level binding energies and their shifts (XPS)", "surface": "bare wurtzite ZnO(10-10)", "species": "What this step leaves on the surface.", "step": "Dissociative adsorption, on bare wurtzite ZnO(10-10): ZrCp(NMe₂)₃ dissociates at its bond to NMe₂", "equation": "ZrCp(NMe₂)₃ → Zr(C₅H₅)(NMe₂)₂* + NMe₂*", "notation": "A star marks what is bound to the surface. Cp is cyclopentadienyl and NMe₂ is dimethylamido.", "molecules": ["ZrCp(NMe₂)₃, (cyclopentadienyl)tris(dimethylamido)zirconium"], "structure_from": "r²SCAN+rVV10 in our DFT code relaxed it, after a search with a learned potential. In that functional the step's energy is -4.12 eV, where a negative one is downhill. That doesn't show that the step occurs, and the product may have lower forms.", "series": ["Core levels after a step on several surfaces: ZrCp(NMe₂)₃ dissociates at its bond to NMe₂, changing the surface", "Core levels after a step on bare wurtzite ZnO(10-10): a precursor of Zr dissociates at its bond to NMe₂, changing the rest of the precursor"], "slab": "The slab was cut from the bulk crystal, with 4 bilayers, of which the lowest 2 are held. Its back is bare and relaxed. Here its cell has 64 Zn, 64 O, Zr, 11 C, 23 H and 3 N in all, on 1.34 nm², which makes 0.75 of the added species per nm².", "definition": "A binding energy is the energy that takes one electron out of that atom's core shell, with the other electrons relaxed and the nuclei held, as in the main line of an X-ray photoelectron spectrum (XPS). It counts from the clean face's vacuum level, with the substrate's own lines held where they are on the clean face, as spectra are aligned in practice. A measured spectrum counts from the sample's Fermi level, and so lies several eV lower, so it's the distances between the lines here, the substrate's included, that compare with one. A shift is this line less the other, so that a positive one is a higher binding energy. Its initial-state part is the change in the depth of the shell's Kohn–Sham level without a hole, and its final-state part is the rest, which is negative where the hole is better screened. Satellites, multiplets and vibrations are left out.", "method": "Plane-wave PAW DFT in VASP 6.6.1, in r²SCAN, HSE06 and PBEsol, all on that one structure, with a cutoff of 450 eV, real-space projectors, Gaussian smearing of 0.05 eV, the Γ point, and the Coulomb kernel cut off across the vacuum. The PAW files are Zn, O, Zr_sv, C, H and N_GW. Each energy is the difference of two self-consistent total energies, with and without the hole (ΔSCF). The hole is spherical and has no spin, and the rest of the core is frozen. The runs have no spin. The electron leaves the slab. Our own classical correction turns the thin slab, with a hole in every cell, into a thick solid with one hole. It treats the hole as a charge in a layered dielectric (after Komsa and Pasquarello, Phys. Rev. Lett. 110, 095505, 2013), whose permittivity is the slab's own answer to a field in r²SCAN. With a hole the bands' fillings are held, with few or no empty bands, so VASP's warnings of too few bands and of their order are expected. The energy is minimised until a step gains under 3 meV, or for at most 16 steps (twice, if those still gain over 30), in PBEsol from the ground state's orbitals, and then in each other functional from the last one's. That aims at the state which grows out of the ground state, though where the hole pulls an empty level down, electrons can drift into it. Charges are Bader's, from critic2, and count the hole's own. They're only a rough guide to a shift, since a hole makes its atom's basin swell, and the border between two atoms of one element moves easily. So a species' gain of Bader electrons overstates what the hole draws from the slab, most of all where its atom is bonded to the surface. A bond here is a distance within about 0.4 Å of the sum of two covalent radii.", "scale": "The calculation gives only differences, so each functional is made to match one measured line of each element, which no shift depends on: Zr 3d5/2 at 178.8 eV from the Fermi level in zirconium (as given by the X-Ray Data Booklet), with HSE06 made to match r²SCAN on ZrCl4 gas instead; N 1s at 405.52 eV in NH3 gas (as given by Jana and Herbert, 2023); C 1s at 290.84 eV in CH4 gas (as given by Wang and Chong, 2025); Zn 2p3/2 at 1021.8 eV from the Fermi level in zinc (as given by the X-Ray Data Booklet), with HSE06 made to match r²SCAN on ZnMe2 gas instead; O 1s at 539.9 eV in H2O gas (as given by Ozaki et al., 2016). ", "known_errors": "Our lab check was on OH, water and small molecules on oxides, half of them on TiO₂. r²SCAN missed 14 measured shifts between two lines of one element in one sample by 0.30 eV on average, or 11% of their mean size (HSE06 by 0.31 eV and PBEsol by 0.29 eV), and by 1.1 at most, and had the right sign in 14 of the 14 of 0.2 eV or more. It missed 4 distances between lines of unlike elements by 0.34 eV on average, or 0.16% (HSE06 by 0.26 eV and PBEsol by 0.53 eV), and by 0.5 at most. That met our own marks. It had no case like this one, with such a species on this sort of substrate, so these values' errors may be larger. A transition metal's own line in a compound is less sure: r²SCAN missed 6 measured shifts of Ti, Cr, Fe and Co between gases by 0.45 eV on average, or 18% (HSE06 by 0.30 eV). The scale of Zr and Zn is set in a metallic crystal, and carries over to other materials less well. On such scales r²SCAN's binding energies of gases were off from measurements by -0.1 to +0.1 eV for Sn, -1.2 to -0.3 eV for Ti, -1.1 to -0.3 eV for Cr, +0.3 to +0.4 eV for Fe and +0.2 to +0.9 eV for Co (at most 0.3%), and no other element was tested. A distance between such a line and another element's has that error too, and shifts between like compounds should be surer. On the molecules by which we chose the PAW files, r²SCAN's shifts differed on average from those of all-electron PySCF, whose whole core relaxes, by 0.05 eV for Zr (2%; 4 molecules; 0.05 eV in the final-state part alone), 0.04 eV for N (1%; 8 molecules; 0.02 eV in the final-state part alone), 0.05 eV for C (1%; 10 molecules; 0.03 eV in the final-state part alone), 0.14 eV for Zn (6%; 3 molecules; 0.29 eV in the final-state part alone) and 0.03 eV for O (2%; 8 molecules; 0.05 eV in the final-state part alone). In tests on a few insulators and semiconductors, a line moved by 0.03 eV on average and 0.16 at most with the holes twice as far apart, at the same coverage (21 holes, in PBEsol); by 0.03 eV on average and 0.10 at most with a thicker slab (9 holes, in PBEsol); by 0.01 eV on average and 0.08 at most with a finer k-mesh (15 holes, in PBEsol); by 0.03 eV on average and 0.13 at most with a cutoff of 600 eV and exact projectors (9 holes, in r²SCAN). Between our thin slabs of one compound, the distance of the substrate's own lines from each other varies by up to about 0.4 eV (0.7 in SrTiO₃). No shift of a surface species from a free molecule was checked against measurements, and such a one also has the error of the face's vacuum level. The lines are for this coverage, and include the field of the species in the other cells. In three PBEsol tests outside metals, a quarter of the coverage moved a line by 0.14 to 0.37 eV, or 14 to 27% of the species' change to the vacuum level. A line also depends on its structure: bonds 0.02 Å shorter moved one molecule's Hf 4f by 0.22 eV.", "substrate": {"about": "Its own lines are of a hole on one atom near the clean slab's middle, which is only 5 Å under its outermost atoms, moved by their initial-state shifts to the mean of that element's atoms there.", "binding_energy_eV": {"Zn 2p3/2": {"r²SCAN": 1026.1, "HSE06": 1026.16, "PBEsol": 1026.03}, "O 1s": {"r²SCAN": 535.47, "HSE06": 535.37, "PBEsol": 535.62}}, "electronic_permittivity_in_the_slab's_middle_in_r²SCAN": 4.6, "change_of_the_vacuum_level_from_the_clean_face's_in_r²SCAN_eV": -1.02}, "lines": [{"line": "Zr 3d5/2", "atom": "Zr1", "which_is": "Zr in C9H17N2Zr, bonded to 2 N and 5 C, and to 2 O of the surface", "atoms_like_it_with_itself": 1, "bond_lengths_ang": {"N": [2.3, 2.3], "C": [2.54, 2.55, 2.55, 2.55, 2.56], "surface O": [2.09, 2.09]}, "height_over_the_clean_face's_outermost_heavy_atom_ang": 1.6, "binding_energy_eV": {"r²SCAN": 186.99, "HSE06": 187.04, "PBEsol": 186.63}, "shifts": [{"from": "free ZrCp(NMe2)3's Zr bonded to 3 N and 5 C", "eV": {"r²SCAN": 1.53, "HSE06": 1.64, "PBEsol": 1.45}, "initial-state_part_in_r²SCAN_eV": 2.57, "final-state_part_in_r²SCAN_eV": -1.04}], "in_r²SCAN": {"bader_charge_without_and_with_the_hole_e": [2.39, 2.28], "species'_gain_of_bader_electrons_with_the_hole": 0.46, "correction_for_the_hole's_images_already_included_eV": 2.7}}, {"line": "N 1s", "atom": "N2", "which_is": "N in C2H6N, bonded to 2 C, and to 2 Zn of the surface", "atoms_like_it_with_itself": 1, "bond_lengths_ang": {"C": [1.46, 1.46], "surface Zn": [2.06, 2.06]}, "height_over_the_clean_face's_outermost_heavy_atom_ang": 1.6, "binding_energy_eV": {"r²SCAN": 402.83, "HSE06": 402.81, "PBEsol": 403.07}, "shifts": [{"from": "free ZrCp(NMe2)3's N bonded to 2 C and Zr (the mean of 3 such atoms, at 402.79 eV in r²SCAN, which lie from 402.59 to 402.92)", "eV": {"r²SCAN": 0.03, "HSE06": 0.0, "PBEsol": 0.08}, "initial-state_part_in_r²SCAN_eV": 1.18, "final-state_part_in_r²SCAN_eV": -1.15}], "in_r²SCAN": {"bader_charge_without_and_with_the_hole_e": [-1.21, -1.18], "species'_gain_of_bader_electrons_with_the_hole": 0.35, "correction_for_the_hole's_images_already_included_eV": 2.69}}, {"line": "C 1s", "atom": "C3", "which_is": "C in C2H6N, bonded to 3 H and N", "atoms_like_it_with_itself": 2, "bond_lengths_ang": {"H": [1.09, 1.1, 1.1], "N": [1.46]}, "height_over_the_clean_face's_outermost_heavy_atom_ang": 2.4, "binding_energy_eV": {"r²SCAN": 290.11, "HSE06": 290.12, "PBEsol": 290.1}, "shifts": [{"from": "free ZrCp(NMe2)3's C bonded to 3 H and N", "eV": {"r²SCAN": -0.7, "HSE06": -0.68, "PBEsol": -0.7}, "initial-state_part_in_r²SCAN_eV": 0.38, "final-state_part_in_r²SCAN_eV": -1.08}], "in_r²SCAN": {"bader_charge_without_and_with_the_hole_e": [0.32, -0.78], "species'_gain_of_bader_electrons_with_the_hole": 0.21, "correction_for_the_hole's_images_already_included_eV": 2.76}}, {"line": "N 1s", "atom": "N4", "which_is": "N in C9H17N2Zr, bonded to 2 C and Zr, and to Zn of the surface", "atoms_like_it_with_itself": 2, "bond_lengths_ang": {"C": [1.47, 1.47], "Zr": [2.3], "surface Zn": [2.02]}, "height_over_the_clean_face's_outermost_heavy_atom_ang": 2.0, "binding_energy_eV": {"r²SCAN": 403.63, "HSE06": 403.68, "PBEsol": 403.77}, "shifts": [{"from": "free ZrCp(NMe2)3's N bonded to 2 C and Zr (the mean of 3 such atoms, at 402.79 eV in r²SCAN, which lie from 402.59 to 402.92)", "eV": {"r²SCAN": 0.84, "HSE06": 0.88, "PBEsol": 0.78}, "initial-state_part_in_r²SCAN_eV": 1.92, "final-state_part_in_r²SCAN_eV": -1.08}], "in_r²SCAN": {"bader_charge_without_and_with_the_hole_e": [-1.26, -1.2], "species'_gain_of_bader_electrons_with_the_hole": 0.28, "correction_for_the_hole's_images_already_included_eV": 2.73}}, {"line": "C 1s", "atom": "C5", "which_is": "C in C9H17N2Zr, bonded to H, 2 C and Zr", "atoms_like_it_with_itself": 5, "bond_lengths_ang": {"H": [1.08], "C": [1.41, 1.41], "Zr": [2.55]}, "height_over_the_clean_face's_outermost_heavy_atom_ang": 3.0, "binding_energy_eV": {"r²SCAN": 290.44, "HSE06": 290.6, "PBEsol": 290.42}, "shifts": [{"from": "free ZrCp(NMe2)3's C bonded to H, 2 C and Zr", "eV": {"r²SCAN": 0.61, "HSE06": 0.65, "PBEsol": 0.53}, "initial-state_part_in_r²SCAN_eV": 1.56, "final-state_part_in_r²SCAN_eV": -0.95}], "in_r²SCAN": {"bader_charge_without_and_with_the_hole_e": [-0.12, -1.29], "species'_gain_of_bader_electrons_with_the_hole": 0.21, "range_of_the_like_atoms'_initial-state_shifts_from_this_one_eV": [-0.03, 0.08], "correction_for_the_hole's_images_already_included_eV": 2.84}}, {"line": "C 1s", "atom": "C6", "which_is": "C in C9H17N2Zr, bonded to 3 H and N", "atoms_like_it_with_itself": 4, "bond_lengths_ang": {"H": [1.08, 1.1, 1.1], "N": [1.47]}, "height_over_the_clean_face's_outermost_heavy_atom_ang": 2.7, "binding_energy_eV": {"r²SCAN": 290.71, "HSE06": 290.75, "PBEsol": 290.65}, "shifts": [{"from": "free ZrCp(NMe2)3's C bonded to 3 H and N", "eV": {"r²SCAN": -0.1, "HSE06": -0.06, "PBEsol": -0.15}, "initial-state_part_in_r²SCAN_eV": 0.94, "final-state_part_in_r²SCAN_eV": -1.04}], "in_r²SCAN": {"bader_charge_without_and_with_the_hole_e": [0.32, -0.76], "species'_gain_of_bader_electrons_with_the_hole": 0.19, "range_of_the_like_atoms'_initial-state_shifts_from_this_one_eV": [0.0, 0.22], "correction_for_the_hole's_images_already_included_eV": 2.81}}, {"line": "Zn 2p3/2", "atom": "Zn7", "which_is": "surface Zn bonded to 3 O, and to N of the species", "atoms_like_it_with_itself": 2, "bond_lengths_ang": {"O": [1.93, 2.01, 2.05], "species N": [2.06]}, "height_over_the_clean_face's_outermost_heavy_atom_ang": 0.1, "binding_energy_eV": {"r²SCAN": 1025.92, "HSE06": 1025.95, "PBEsol": 1025.87}, "shifts": [{"from": "the substrate's own line", "eV": {"r²SCAN": -0.18, "HSE06": -0.21, "PBEsol": -0.16}, "initial-state_part_in_r²SCAN_eV": -0.07, "final-state_part_in_r²SCAN_eV": -0.11}], "in_r²SCAN": {"bader_charge_without_and_with_the_hole_e": [1.23, 1.78], "correction_for_the_hole's_images_already_included_eV": 2.55}}, {"line": "Zn 2p3/2", "atom": "Zn8", "which_is": "surface Zn bonded to 3 O, and to N of the species", "atoms_like_it_with_itself": 2, "bond_lengths_ang": {"O": [1.9, 1.97, 2.15], "species N": [2.02]}, "height_over_the_clean_face's_outermost_heavy_atom_ang": 0.0, "binding_energy_eV": {"r²SCAN": 1026.74, "HSE06": 1026.8, "PBEsol": 1026.62}, "shifts": [{"from": "the substrate's own line", "eV": {"r²SCAN": 0.63, "HSE06": 0.64, "PBEsol": 0.59}, "initial-state_part_in_r²SCAN_eV": 0.83, "final-state_part_in_r²SCAN_eV": -0.2}], "in_r²SCAN": {"bader_charge_without_and_with_the_hole_e": [1.22, 1.78], "correction_for_the_hole's_images_already_included_eV": 2.57}}, {"line": "O 1s", "atom": "O9", "which_is": "surface O bonded to 3 Zn, and to Zr of the species", "atoms_like_it_with_itself": 2, "bond_lengths_ang": {"Zn": [1.99, 2.04, 2.15], "species Zr": [2.09]}, "height_over_the_clean_face's_outermost_heavy_atom_ang": 0.1, "binding_energy_eV": {"r²SCAN": 535.53, "HSE06": 535.49, "PBEsol": 535.66}, "shifts": [{"from": "the substrate's own line", "eV": {"r²SCAN": 0.06, "HSE06": 0.12, "PBEsol": 0.04}, "initial-state_part_in_r²SCAN_eV": 0.16, "final-state_part_in_r²SCAN_eV": -0.1}], "in_r²SCAN": {"bader_charge_without_and_with_the_hole_e": [-1.29, -0.82], "correction_for_the_hole's_images_already_included_eV": 2.59}}], "agreement_of_the_functionals": {"shifts_whose_sign_they_agree_on": 6, "shifts_whose_sign_they_disagree_on": 0, "other_shifts_within_0.1_eV_of_zero_in_one_or_more": 3, "their_mean_span": "0.09 eV, or 17% of the shifts' mean size"}, "clean_face's_top_atoms'_binding_energies_in_r²SCAN_eV": ["O bonded to 3 Zn, 0.0 Å deep: 534.74", "Zn bonded to 3 O, 0.3 Å deep: 1026.92", "Zn bonded to 4 O, 0.8 Å deep: 1025.75", "O bonded to 4 Zn, 1.0 Å deep: 535.83"], "structure": {"about": "In Å, with z along the outward normal. The atoms with lines are numbered, and the rest of the species and the slab's nearest atoms follow.", "cell_ang": [[12.903, 0.0, 0.0], [0.0, 10.392, 0.0], [0.0, 0.0, 24.0]], "atoms": ["Zr1 0.00 0.00 0.00", "N2 6.45 -1.80 0.00", "C3 6.45 -3.05 0.76", "N4 -1.62 -1.59 0.40", "C5 1.15 1.79 1.41", "C6 1.57 -2.88 1.10", "Zn7 7.85 -1.57 -1.49", "Zn8 -1.70 -1.76 -1.61", "O9 1.41 0.37 -1.49", "C 0.70 0.81 2.32", "C -0.71 0.81 2.31", "C -1.14 1.80 1.40", "C 0.01 2.40 0.84", "H 1.33 0.16 2.92", "H -1.34 0.17 2.91", "H -2.17 2.04 1.15", "H 0.01 3.20 0.11", "H 2.18 2.02 1.17", "N 1.62 -1.59 0.40", "C 2.89 -0.96 0.79", "H 0.90 -3.57 0.62", "H 2.56 -3.35 1.08", "H 1.28 -2.75 2.16", "H 3.74 -1.62 0.54", "H 2.94 -0.81 1.88", "H 3.06 -0.01 0.29", "C 6.45 -0.68 0.94", "H 7.34 -3.12 1.41", "H 5.57 -3.12 1.42", "H 6.45 -3.92 0.10", "H 5.57 -0.72 1.60", "H 7.33 -0.72 1.60", "H 6.45 0.26 0.41", "C -2.89 -0.96 0.79", "C -1.57 -2.88 1.10", "H -2.94 -0.82 1.88", "H -3.74 -1.62 0.53", "H -3.06 -0.01 0.30", "H -1.27 -2.77 2.15", "H -2.56 -3.35 1.08", "H -0.90 -3.58 0.60", "O -3.36 -2.21 -2.44", "O 8.10 0.34 -1.63", "O 0.00 -2.17 -2.50", "Zn 0.00 1.07 -2.71", "O 6.45 -2.33 -2.71", "Zn 1.70 -1.76 -1.61", "Zn 3.17 0.86 -2.39", "Zn 5.06 -1.57 -1.49", "O -1.41 0.37 -1.49", "O 4.86 -4.95 -1.62", "O 8.04 -4.95 -1.62", "Zn 6.45 -4.25 -2.48", "O 4.81 0.34 -1.63", "O -1.62 5.66 -1.63", "O 1.62 5.66 -1.63", "O 0.00 3.01 -2.60", "Zn 1.64 3.86 -2.02", "Zn -1.64 3.86 -2.02", "Zn 9.73 0.86 -2.39", "Zn 6.45 0.85 -2.46", "Zn 9.59 -4.18 -2.42", "O 3.36 -2.21 -2.44", "Zn 0.00 6.24 -2.49", "Zn -3.27 -1.65 -4.35"]}, "run_times": ["the ground state of a slab in VASP, in PBEsol and then r²SCAN and then HSE06, with its answer to a field (166 atoms): 4,179 s on 16 vCPUs (AMD EPYC).", "a core hole of a slab in VASP, in PBEsol and then r²SCAN and then HSE06, 9 runs (166 atoms): 2,275 to 3,430 s each on 16 vCPUs (AMD EPYC, Intel Xeon)."]}